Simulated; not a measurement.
{"formula": "Ag3Fe2Br8", "space_group": "C2/m", "property": "Bader charges", "method": {"name": "r²SCAN+U+rVV10 (U = 2.5 eV on Fe), with Bader's analysis of the density", "program": "our DFT code", "known_error": "In our tests on over 100 crystals, our DFT code's and VASP's mean charges of an element differed by 0.01 e in the median, and by about 0.3 e at most, in perchlorates, where our DFT code's match a calculation with all the electrons."}, "notes": ["A Bader charge is not an oxidation state: in a salt it's usually smaller, and in an alloy it also counts how the atoms share the space.", "Our own script averages the atoms' charges, and gives any maximum of the density on a bond between two like atoms of a non-metal or metalloid to those atoms.", "The remaining notes are on the crystal's structure and ground state.", "In our tests on five chlorides and bromides, the gap in r²SCAN with a U was up to 1.5 eV too narrow.", "r²SCAN+U+rVV10 can choose the wrong magnetic order, or give one to a crystal that really has none."], "values": {"mean_charges_e": {"Ag": 0.57, "Fe": 1.26, "Br": -0.53}, "mean_basin_volumes_Å3": {"Ag": 19.3, "Fe": 14.0, "Br": 33.4}}, "structure": {"cell": {"a": 13.39, "b": 8.034, "c": 6.896, "beta": 107.93}, "sites": [["Ag", "2a", 0, 0, 0], ["Ag", "4h", 0, 0.2789, 0.5], ["Fe", "4i", 0.3145, 0, 0.8709], ["Br", "4i", 0.1226, 0, 0.7326], ["Br", "4i", 0.3577, 0, 0.2376], ["Br", "8j", 0.1233, 0.2522, 0.2566]], "relaxed_in": "r²SCAN+U+rVV10 (U = 2.5 eV on Fe)", "starting_structure": "a calculated one from the Alexandria database"}, "ground_state": {"method": "r²SCAN+U+rVV10", "program": "our DFT code", "energy_above_hull_meV_per_atom": 58, "magnetic_order": "antiferromagnetic"}, "run_times": {"this_property": ["Our DFT code, r²SCAN+U+rVV10 single point with Bader charges (26 atoms, 144 k-points, spin-polarised): 8.4 min on 16 vCPUs (Intel Xeon)."]}}